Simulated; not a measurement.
{"formula": "CaRu(BO3)2", "space_group": "R-3", "property": "magnetic ordering temperature, exchange couplings and magnons", "method": {"name": "r²SCAN fit to collinear orders' energies, with a classical Monte Carlo", "program": "The DFT code and UppASD 6.0.2", "known_error": "On insulators in our tests, it came within a quarter of the measured ordering temperature for 8 of 17, and was mostly too high."}, "notes": ["These values belong to the calculated collinear order, which may well not be the real one, and another order would have others.", "The couplings are from the energies of collinear orders, with the relaxed crystal held. 18 runs were made, in cells of up to 40 atoms. The k-meshes have 48 to 98 points. The order's distortion, which is averaged out of the structure, is left out of these runs too. It lowers the calculated order, so the model can understate that order's stability and its ordering temperature.", "The Curie–Weiss temperature is much rougher than an ordering temperature, and can have the wrong sign where couplings compete.", "With the same couplings, quantum spins S would have mean-field and Curie–Weiss temperatures (S + 1)/S times as large as these classical ones.", "The remaining notes are on the crystal's structure and ground state.", "r²SCAN can choose the wrong magnetic order, or give one to a crystal that really has none."], "caution": "Some of these results are doubtful; see the notes after them.", "structure": {"cell": {"a": 4.806, "c": 15.881}, "sites": [["Ca", "3a", 0, 0, 0], ["Ru", "3b", 0, 0, 0.5], ["B", "6c", 0, 0, 0.2369], ["O", "18f", 0.0333, 0.3013, 0.2403]], "relaxed_in": "r²SCAN", "starting_structure": "a calculated one from the Open Quantum Materials Database"}, "values": {"neel_temperature_K": null}, "ground_state": {"method": "r²SCAN", "program": "dft", "energy_above_hull_meV_per_atom": 69, "magnetic_order": "antiferromagnetic"}, "notes_on_the_results": {"notes": ["Those differ slightly, which adds to the error of any difference between the runs, and can by itself fail a check.", "The fit is too poor for any of the figures below to be given as a value. Such a misfit comes from couplings of more than two spins, from orbitals that are filled differently in different orders, or from longer couplings than could be fitted.", "They are fitted to E = −Σ J e·e over pairs of unit vectors, so a positive J favours parallel spins. There are 6 couplings, out to 9.1 Å, which take in those of longer bonds. Of the couplings, 5 are too small to tell from none, and taken as none. The fit misses the energies by 1.5 meV per spin, where those energies span 7.1 meV per spin. The spins are Ru 2.0 μB, by the orders' net moments.", "The chief couplings in meV, each with the first atom's number of such neighbours and how their spins lie: Ru–Ru −1.07 (6 at 4.81 Å, 67% opposed).", "All of one atom's couplings add up to: Ru +2.13 meV. In such a sum each counts as positive where it favours this order. In the model, parallel spins lie 4.3 meV per spin above this order, with the structure held.", "Cooled in UppASD, the model ends in a spiral or canted state, 0.53 meV per spin below this order. That gain is 33.3% of the cooled state's energy. In that state the Ru–Ru pairs at 4.81 Å that are parallel in this order have a mean cosine of −0.50, and the Ru–Ru pairs at 4.81 Å that are opposed in this order have a mean cosine of −0.50. The gain is under twice what the fit misses its own energies by, so it doesn't show which state is really lower.", "In a classical Monte Carlo (UppASD) the cooled state orders at 3.8 K, against 12 K in mean field. That state isn't the collinear order that was calculated. In one direction its order has next to no stiffness, since its layers or chains are hardly coupled or since couplings cancel, and a lone layer or chain of such spins never quite orders. So the Monte Carlo's figure is only an estimate: the temperature at which the order spreads across the finite sample that was simulated, or across one of its layers. Whether and where the real crystal orders would depend on its anisotropy and on quantum fluctuations, which are left out. The Curie–Weiss temperature is −25 K for these classical spins.", "The remaining notes are on the crystal's structure and ground state.", "In its magnetic order, a distortion strains the crystal by up to 1.1% and shifts atoms by up to 0.02 Å, which is averaged out in the structure that is given.", "Without a U, the gap in r²SCAN of a compound with moments on an open d shell can be several times too narrow.", "The ground state leaves out spin–orbit coupling, which is strong on Ru, and can change or remove the moments, and with them the order and any gap."]}, "run_times": {"this_property": ["r²SCAN single point, 16 runs (spin-polarised): from 14 s (20 atoms, 90 k-points) to 68 s (40 atoms, 50 k-points) on 16 vCPUs (Intel Xeon), summing to 12 min.", "r²SCAN single point, 2 runs (20 atoms, 98 k-points, spin-polarised): 6 to 19 s each on 16 vCPUs (Intel Xeon).", "UppASD, classical Heisenberg Monte Carlo temperature scan with the model's ground state (2 spins and 6 couplings per cell, supercells of some thousands of spins): 91 s on 16 vCPUs (AMD EPYC).", "Together these used 3.6 vCPU-hours."]}}